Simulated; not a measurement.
{"formula": "MoS2", "space_group": "P6_3/mmc", "property": "point defect", "of": {"defect": "interstitial P"}, "method": {"name": "HSE06 supercell at one k-point, with the atoms relaxed from where r²SCAN+rVV10 left them after a search in PBEsol, and corrected for its size, with r²SCAN+rVV10's changes of energy in a larger supercell of 114 atoms", "program": "VASP 6.6.1, with our DFT code for the band gap and the permittivities, and pydefect 0.10.1 for the correction", "known_error": "This sort of defect wasn't checked systematically, but donors' levels deeper than 0.1 eV were 0.3 eV from measured ones on average, and anion vacancies' 0.5 eV; those tests had no larger supercell and no relaxation in the hybrid. This method failed a later check on impurities of many sorts, though it would have passed without the cases in Ge. It missed 11 of 52 measured levels, and we allowed at most a fifth. With each missed one put at a band edge, it was off by 17% of the gap on average, and a guess of mid-gap by 24%. That leaves out 54 more, which it hadn't settled or hadn't been run for. Of the 33 in hosts other than Ge it missed 2, and was off by 9%, against that guess's 24%."}, "notes": ["Charges from +3 to −3 were calculated, in a supercell of 54 atoms whose images lie 9.5 Å apart. There, at one mean-value k-point, away from Γ, VASP relaxed 29 defect structures with PBEsol, and then, with r²SCAN+rVV10, the best at each charge that the defect held. A relaxation stops, often at its first step in the second functional, once it is predicted to gain under 4 meV more in the first or 8 meV in the second, and that gain is counted. One that runs out of steps may have up to 50 meV left. The size correction (after Kumagai and Oba) uses a static permittivity of 5.8 to 14.8 by axis.", "Each charge's spin was chosen at a k-point that splits degenerate levels, and in PBEsol unless another came close there, so a higher one may be the true one. Only its likeliest places were calculated, so a lower one may have been missed. Only the nearest neighbours are listed, so longer bonds may be left out."], "caution": "Some of these results are doubtful; see the notes after them.", "structure": {"cell": {"a": 3.173, "c": 12.435}, "sites": [["Mo", "2c", "1/3", "2/3", 0.25], ["S", "4f", "1/3", "2/3", 0.6249]], "relaxed_in": "r²SCAN+rVV10", "starting_structure": "a measured one from the Crystallography Open Database"}, "values": {"host_band_gap_eV": 1.45, "stable_charges": [0, -1], "further_charges_may_be_stable": true, "transition_levels": [{"charges": "0/-1", "above_valence_band_eV": null, "below_conduction_band_eV": null}]}, "ground_state": {"method": "r²SCAN+rVV10", "program": "our DFT code", "energy_above_hull_meV_per_atom": 0, "magnetic_order": "none"}, "notes_on_the_results": {"notes": ["VASP then relaxed the perfect cell and seven of the defect's structures in HSE06, on the same lattice but without dispersion forces. The perfect cell's atoms moved by up to 0.02 Å, which gained 0.19 eV, and the defect's structures were given the same moves beforehand. The valence-band top is the perfect cell's highest level, moved by r²SCAN's step from its k-point to the true top. The gap of 1.45 eV is HSE06's by our DFT code on r²SCAN's structure, less the 0.02 eV by which relaxing narrowed it at the cell's k-point.", "The study in r²SCAN has these doubts. The closed shell at a charge of +1 came out unstable beside a stable open one, from whose structure it wasn't started. So a lower form or spin of it may have been missed, and its energy and levels aren't settled. The hybrid started only from its structures, so a level beside a charge of +1 isn't settled here either.", "A carrier that is widely spread in r²SCAN isn't shown to be localised in the hybrid. In so small a cell its exchange with itself and the size correction then make its level too deep, so that isn't settled. In our tests such acceptors came out 0.15 to 0.35 eV deeper than measured.", "With r²SCAN+rVV10, VASP also relaxed the states that are stable or nearly so in a larger supercell, of 114 atoms whose images lie 13.8 Å apart, and corrected them likewise. That changed their energies by +0.41 eV at +3, +0.18 eV at +2, +0.05 eV at +1, −0.04 eV at 0 and −0.03 eV at −1. HSE06 wasn't run in that cell, and its energies at those charges are given the same changes. A still larger cell might move a level by up to as much again, either way.", "As the Fermi level rises through the gap, the defect's charge goes from 0 to −1. (0/−1) isn't settled, and came out 0.23 eV above the valence-band top and 1.22 eV below the conduction-band bottom. No positive state was found to be stable in the gap (though the crossing (+2/0) lies only 0.15 eV inside the valence band).", "Counting from the valence-band top, the study from r²SCAN+rVV10's energies, in HSE06's gap of 1.47 eV on r²SCAN's structure, has (+2/0) at 0.07 eV; (0/−1) shallow, about 0.086 eV from the valence-band top by a hydrogen-like model. Not all of that study's levels are settled.", "At a charge of −1, it has 1 S at 1.88 Å, and one S atom has moved 1.3 Å away from it. At a charge of 0, with one unpaired electron and 62% of the atoms' spin on one S and two Mo, it has 1 S at 1.91 Å and 1 Mo at 2.31 Å, and one S atom has moved 1.4 Å away from it.", "At a charge of +3 it can rearrange, but the best such structure that was found misses being stable by 0.38 eV where it comes nearest: it has 6 S at 2.37 to 2.40 Å.", "The defect's own relaxation in HSE06 gained 0.00 eV at +3, 0.00 eV at +2, 0.01 eV at +1, 0.06 eV at 0, 0.01 eV at −1, 0.02 eV at −2 and 0.02 eV at −3.", "The following capture's numbers are only for information, and aren't settled, since its level isn't. At a charge of 0 the defect can capture an electron from the conduction-band bottom, which frees 1.22 eV. The atoms then move, by 2.0 amu^½ Å in mass-weighted distance, and give 0.10 eV to phonons, so the emission peaks at 1.13 eV. By the forces that set off that motion, the phonons' mean energy is 46 meV, and so the Huang–Rhys factor is 2.1. That makes the band 0.16 eV wide at half its height in the cold, and 0.19 eV at 300 K. The two states' parabolas cross 3.3 eV up, which is the classical barrier to capture without light. Any error in HSE06's gap passes into these energies.", "This defect has no settled list of stable charges in r²SCAN+rVV10, so the functionals aren't compared on those, or on whether it has donor or acceptor levels. No level has a value in two of them. These results aren't independent: the hybrid starts from r²SCAN+rVV10's structures and spins and tries no other charge, and r²SCAN+rVV10 takes HSE06's band edges. The defect wasn't calculated in DD-RSH-CAM.", "Across a series of dopants between the atoms in this crystal, r²SCAN+rVV10 and HSE06 mostly agree on the trend of the levels that both give as values. Among 18 dopants, 64 pairs of those levels have the same charges and lie at least 5% of the gap apart in some functional, and both put 55 of these pairs in the same order. That leaves out any level that one of them doesn't settle, on which they may agree less. On whether a dopant can turn positive, negative, both or neither anywhere in the gap, they agree for 22 of the 23 whose stable charges both give. DD-RSH-CAM has too few of those levels to be compared.", "The remaining notes are on the crystal's structure and ground state.", "At its size, the gap in r²SCAN+rVV10 is typically 20 to 40% too narrow, by our tests, and can be under half the real one."]}, "run_times": {"this_property": ["Our DFT code, r²SCAN single point, 2 runs (6 atoms): 4 s (98 k-points) and 9 s (432 k-points) on 4 vCPUs (Intel Xeon).", "Our DFT code, r²SCAN single point with band energies, 4 runs (6 atoms): from 7 s (98 k-points, bands at 8 k-points) to 11 s (98 k-points, bands at 79 k-points) on 4 vCPUs (Intel Xeon), summing to 34 s.", "Our DFT code, HSE06 single point with band energies (6 atoms, 243 k-points, bands at 4 k-points): 47 s on 16 vCPUs (Intel Xeon).", "Our DFT code, r²SCAN DFPT Γ-point phonons, permittivity and Born charges with their ground state (6 atoms, 243 k-points, further k-points of its own for the field's response): 12 s on 16 vCPUs (Intel Xeon).", "pydefect, finite-size charge corrections, 46 runs: 2 to 3 s each on 4 vCPUs (AMD EPYC), summing to 1.8 min.", "Its runs, timed or not, include those on the perfect crystal, and the semilocal search for the defect's structures."]}}